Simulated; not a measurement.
{"formula": "C40H28MnN2O6", "space_group": "P-1", "property": "Bader charges", "method": {"name": "r²SCAN+rVV10, with Bader's analysis of the density", "program": "our DFT code", "known_error": "In our tests on over 100 crystals, our DFT code's and VASP's mean charges of an element differed by 0.01 e in the median, and by about 0.3 e at most, in perchlorates, where our DFT code's match a calculation with all the electrons."}, "notes": ["Sites are numbered by element in the order of the structure's list, and are given only where an element's atoms differ by 0.05 e or more.", "A Bader charge is not an oxidation state: in a salt it's usually smaller, and in an alloy it also counts how the atoms share the space.", "Our own script averages the atoms' charges, and gives any maximum of the density on a bond between two like atoms of a non-metal or metalloid to those atoms.", "The remaining notes are on the crystal's structure and ground state.", "Without a U, the gap in r²SCAN+rVV10 of a compound with moments on an open d shell can be several times too narrow.", "r²SCAN+rVV10 can choose the wrong magnetic order, or give one to a crystal that really has none."], "caution": "Some of these results are doubtful; see the notes after them.", "structure": {"cell": {"a": 8.169, "b": 9.86, "c": 10.712, "alpha": 111.65, "beta": 96.5, "gamma": 107.79}, "sites": [["N", "2i", 0.2554, 0.0672, 0.9263], ["H", "2i", -0.0148, 0.4363, 0.1043], ["H", "2i", 0.0606, 0.1135, 0.7184], ["H", "2i", 0.0807, 0.9235, 0.5168], ["H", "2i", 0.1043, 0.3551, 0.9232], ["H", "2i", 0.1765, 0.7215, 0.5438], ["H", "2i", 0.2103, 0.8371, 0.799], ["H", "2i", 0.2626, 0.8295, 0.1151], ["H", "2i", 0.3249, 0.301, 0.0536], ["H", "2i", 0.3448, 0.0547, 0.4096], ["H", "2i", 0.4063, 0.5924, 0.7291], ["H", "2i", 0.3609, 0.6196, 0.9665], ["H", "2i", 0.4623, 0.5633, 0.1831], ["H", "2i", 0.4836, 0.1045, 0.2364], ["H", "2i", 0.492, 0.8301, 0.342], ["Mn", "1a", 0, 0, 0], ["C", "2i", 0.0203, 0.2033, 0.7052], ["C", "2i", 0.0062, 0.5434, 0.1937], ["C", "2i", 0.0454, 0.3401, 0.8206], ["C", "2i", 0.0592, 0.8171, 0.4258], ["C", "2i", 0.0874, 0.5633, 0.3257], ["C", "2i", 0.1136, 0.7032, 0.4414], ["C", "2i", 0.1232, 0.2982, 0.2443], ["C", "2i", 0.1466, 0.4462, 0.3451], ["C", "2i", 0.1916, 0.1981, 0.2877], ["C", "2i", 0.2868, 0.2585, 0.4297], ["C", "2i", 0.3055, 0.4097, 0.5217], ["C", "2i", 0.3084, 0.9565, 0.8463], ["C", "2i", 0.3615, 0.1723, 0.4809], ["C", "2i", 0.3739, 0.2157, 0.9897], ["C", "2i", 0.3955, 0.4752, 0.6613], ["C", "2i", 0.3979, 0.857, 0.1045], ["C", "2i", 0.4504, 0.2361, 0.6186], ["C", "2i", 0.4671, 0.3879, 0.7087], ["C", "2i", 0.4524, 0.7412, 0.0224], ["C", "2i", 0.479, 0.9892, 0.8277], ["O", "2i", 0.0428, 0.2421, 0.1138], ["O", "2i", 0.1668, 0.0618, 0.199], ["O", "2i", 0.2371, 0.498, 0.4795]], "relaxed_in": "r²SCAN+rVV10", "starting_structure": "a measured one from the Crystallography Open Database"}, "values": {"mean_charges_e": null}, "ground_state": {"method": "r²SCAN+rVV10", "program": "our DFT code", "energy_above_hull_meV_per_atom": 215, "magnetic_order": "ferromagnetic", "kind_of_order_is_decided_in_this_method": false}, "notes_on_the_results": {"notes": ["A run for this analysis departs from the ground state's: a moment differs by 4.00 μB. So one of the two isn't converged, or they are in different states. For that reason its figures, which follow, don't count as the crystal's values.", "Bader charges, in e, as each element's mean: N −1.34, H +0.07, Mn +1.48, C +0.16 and O −1.22.", "Where an element's atoms differ, their charges by site are: H1 +0.10, H2 +0.06, H3 +0.04, H4 +0.05, H5 +0.06, H6 +0.09, H7 +0.11, H8 +0.08, H9 +0.08, H10 +0.07, H11 +0.07, H12 +0.04, H13 +0.08, H14 +0.06, C1 −0.03, C2 −0.05, C3 −0.05, C4 −0.03, C5 +0.00, C6 −0.04, C7 +0.78, C8 +0.46, C9 +0.83, C10 +0.00, C11 +0.52, C12 +0.52, C13 −0.03, C14 +0.52, C15 +0.01, C16 −0.03, C17 −0.01, C18 −0.02, C19 −0.04 and C20 −0.02.", "The atoms' regions have mean volumes, in Å³, of: N 14.0, H 6.6, Mn 11.2, C 10.5 and O 14.4.", "The remaining notes are on the crystal's structure and ground state.", "Its volume ends 7% smaller than in the measured structure from which it began. The calculation leaves out thermal and zero-point expansion.", "The magnetic order is undecided, since the lowest states are too close to rank with confidence. The spins lie 8.2 Å or more apart and hardly couple, so they would be paramagnetic at all but the lowest temperatures."]}, "run_times": {"this_property": ["Our DFT code, r²SCAN+rVV10 single point with Bader charges, with its SCF unconverged (77 atoms, 64 k-points, spin-polarised): 13 min on 16 vCPUs (Intel Xeon).", "Our DFT code, r²SCAN+rVV10 single point with Bader charges (77 atoms, 64 k-points, spin-polarised): 16 min on 32 vCPUs (Intel Xeon).", "Together these used 12 vCPU-hours."]}}